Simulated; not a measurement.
{"formula": "Cs2CaVCl6", "space_group": "Fm-3m", "property": "band gap", "method": {"name": "HSE06, without phonons or spin–orbit coupling", "program": "dft", "known_error": "In our tests on 44 magnetic insulators of 3d metals, HSE06 missed the measured gap, mostly an edge of absorption, by 0.7 eV on average, and was usually too wide."}, "notes": ["Whether the gap is direct is judged in the zone of the magnetic cell, which is twice as large as the crystal's primitive cell and folds its bands.", "Excitations within a partly filled d shell can absorb light far below this gap.", "The remaining notes are on the crystal's structure and ground state.", "r²SCAN+U+rVV10 can choose the wrong magnetic order, or give one to a crystal that really has none."], "structure": {"cell": {"a": 10.377}, "sites": [["Cs", "8c", 0.25, 0.25, 0.25], ["Ca", "4a", 0, 0, 0], ["V", "4b", 0.5, 0.5, 0.5], ["Cl", "24e", 0.2592, 0, 0]], "relaxed_in": "r²SCAN+U+rVV10 (U = 1 eV on V)", "starting_structure": "a calculated one from the Alexandria database"}, "values": {"band_gap_eV": 4.26, "gap_type": "direct", "least_direct_gap_eV": 4.26, "sizes_of_the_largest_moments_within_atomic_spheres_μB": {"V": 2.51}}, "ground_state": {"method": "r²SCAN+U+rVV10", "program": "dft", "energy_above_hull_meV_per_atom": 14, "band_gap_eV": 3.18, "magnetic_order": "antiferromagnetic"}, "notes_on_the_results": {"notes": ["The remaining notes are on the crystal's structure and ground state.", "The spins lie 7.3 Å or more apart and hardly couple, so they would be paramagnetic at all but the lowest temperatures."]}, "run_times": {"this_property": ["HSE06 single point with band energies (20 atoms, 18 k-points, bands at 5 k-points, spin-polarised): 52 s on 16 vCPUs (Intel Xeon)."]}}